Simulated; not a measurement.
{"formula": "VCrMn2", "space_group": "P4/mmm", "property": "magnetic ordering temperature, exchange couplings and magnons", "method": {"name": "r²SCAN linear response, with a classical Monte Carlo", "program": "The DFT code and UppASD 6.0.2"}, "notes": ["The spins are turned slightly, with all the electrons free to relax, and the energy is mapped on E = −Σ J e·e over pairs of unit vectors, so a positive J favours parallel spins.", "In a ferrimagnet the Curie–Weiss temperature describes only the susceptibility far above the transition, and says little about the transition itself.", "The Curie–Weiss temperature is much rougher than an ordering temperature, and can have the wrong sign where couplings compete.", "A coupling's neighbours are the number of such pairs that an atom of its first site has, on average.", "The remaining notes are on the crystal's structure and ground state.", "r²SCAN can give a metal moments that are too large, or that the real one lacks, and can choose the wrong order.", "r²SCAN's large moments on Mn made several metals' volumes over 5% too large in our tests."], "caution": "Some of these results are doubtful; see the notes after them.", "structure": {"cell": {"a": 3.024, "c": 6.053}, "sites": [["V", "1a", 0, 0, 0], ["Cr", "1b", 0, 0, 0.5], ["Mn", "2h", 0.5, 0.5, 0.2449]], "relaxed_in": "r²SCAN", "starting_structure": "a calculated one from the Alexandria database"}, "values": {"curie_temperature_K": 2870, "mean_field_temperature_K": 3660, "curie_weiss_temperature_K": -5280, "model_keeps_the_order": true, "magnon_bandwidth_meV": 878, "spin_wave_stiffness_meV_Å2": 9870, "exchange_stiffness_pJ_per_m": 69, "mean_spins_with_what_they_induce_μB": {"V": 2.5, "Cr": 3.17, "Mn": 3.31}, "chief_couplings": [{"pair": "V–Mn", "distance_Å": 2.6, "neighbours": 8, "spins": "opposed", "J_meV": -139.3}, {"pair": "V–Mn", "distance_Å": 5.01, "neighbours": 16, "spins": "opposed", "J_meV": -10.3}, {"pair": "Cr–Mn", "distance_Å": 2.64, "neighbours": 8, "spins": "opposed", "J_meV": -107.8}, {"pair": "Cr–Mn", "distance_Å": 5.02, "neighbours": 16, "spins": "opposed", "J_meV": -7.4}, {"pair": "Mn–Mn", "distance_Å": 2.97, "neighbours": 1, "spins": "parallel", "J_meV": -24.3}, {"pair": "Mn–Mn", "distance_Å": 3.02, "neighbours": 4, "spins": "parallel", "J_meV": -33.9}, {"pair": "Mn–Mn", "distance_Å": 3.09, "neighbours": 1, "spins": "parallel", "J_meV": -38.4}, {"pair": "V–V", "distance_Å": 3.02, "neighbours": 4, "spins": "parallel", "J_meV": -33.8}, {"pair": "Cr–Cr", "distance_Å": 3.02, "neighbours": 4, "spins": "parallel", "J_meV": 10.6}]}, "ground_state": {"method": "r²SCAN", "program": "dft", "energy_above_hull_meV_per_atom": 0, "magnetic_order": "ferrimagnetic"}, "notes_on_the_results": {"notes": ["Its ordering temperature is far above any that has been measured, so it is probably much too high.", "In this calculation it is a metal.", "All of one atom's couplings add up to: V +1100, Cr +1000, Mn +829 meV. In such a sum each counts as positive where it favours this order. The model fades them out between 12 and 24 Å, and each sum is of the faded ones, though the chief couplings are given whole. In the model, parallel spins lie 1170 meV per spin above this order, with the structure held.", "In the model this order is stable against every small turn, so no spiral, canting or other order lies lower.", "The magnons are from linear spin-wave theory without anisotropy. The higher magnons would be broadened by the electrons' spin flips.", "The response is on a k-mesh of 1,600 points, with a smearing of 0.1 eV.", "A metal's distant couplings converge slowly. In our test on 142 metals of up to 16 atoms, by the force theorem, a k-mesh 1.5 times as fine, with the couplings faded out by 36 Å, changed the mean-field temperature by a median 1%. It changed those stiffnesses and magnon speeds that we would give as values by a median 3%, and one in ten by over 14%, and it reversed the order's stability against small turns in 9 of the metals."]}, "run_times": {"this_property": ["r²SCAN single point (4 atoms, 294 k-points, spin-polarised, light settings): 8 s on 4 vCPUs (Intel Xeon).", "r²SCAN single point with exchange couplings (4 atoms, 1,600 k-points, spin-polarised): 15 min on 4 vCPUs (Intel Xeon).", "UppASD, classical Heisenberg Monte Carlo temperature scan with the model's ground state and spin waves (4 spins and 8,540 couplings per cell, supercells of some thousands of spins): 19 min on 4 vCPUs (AMD EPYC).", "Together these used 2.3 vCPU-hours."]}}